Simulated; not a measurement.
{"formula": "TlV2Cl6", "space_group": "C2/m", "property": "band gap", "method": {"name": "HSE06, without phonons or spin–orbit coupling", "program": "dft", "known_error": "In our tests on 44 magnetic insulators of 3d metals, HSE06 missed the measured gap, mostly an edge of absorption, by 0.7 eV on average, and was usually too wide."}, "notes": ["The least direct gap is taken within one spin.", "Spin–orbit coupling, which is left out, may narrow or close this gap.", "In our tests on 202 insulators with thallium, it took 0.15 eV off the gap in the median, and up to 1.0.", "HSE06 can hold up moments and open a false gap in a compound that is really a metal, as many with one d electron or a mixed valence are.", "HSE06 with spin–orbit coupling isn't set up here for magnets.", "Coordinates of k are in the reciprocal axes of the conventional cell.", "The remaining notes are on the crystal's structure and ground state.", "r²SCAN+U+rVV10 can choose the wrong magnetic order, or give one to a crystal that really has none.", "With a U, an order of the d orbitals can distort a crystal far more than it really does."], "caution": "Some of these results are doubtful; see the notes after them.", "structure": {"cell": {"a": 6.335, "b": 10.958, "c": 6.906, "beta": 90.67}, "sites": [["Tl", "2a", 0, 0, 0], ["V", "4h", 0, 0.3329, 0.5], ["Cl", "4i", 0.3771, 0, 0.2961], ["Cl", "8j", 0.1862, 0.1847, 0.6997]], "relaxed_in": "r²SCAN+U+rVV10 (U = 1 eV on V)", "starting_structure": "a calculated one from the Alexandria database"}, "values": {"band_gap_eV": 0.91, "gap_type": "indirect", "valence_top_at": "zone-boundary point k = (0.5, 0.5, 0)", "conduction_bottom_at": "zone-boundary point k = (0, 1, 0.5)", "least_direct_gap_eV": 1.0, "least_direct_gap_at": "zone-boundary point k = (0, 1, 0.5)", "band_gap_with_spin_orbit_eV": null, "sizes_of_the_largest_moments_within_atomic_spheres_μB": {"V": 2.42}}, "ground_state": {"method": "r²SCAN+U+rVV10", "program": "dft", "energy_above_hull_meV_per_atom": 28, "band_gap_eV": 0.0, "band_gap_with_spin_orbit_eV": 0.0, "magnetic_order": "ferromagnetic", "kind_of_order_is_decided_in_this_method": false}, "notes_on_the_results": {"notes": ["Those differ slightly, which adds to the error of any difference between the runs, and can by itself fail a check.", "Both edges belong to the majority spin.", "HSE06's state is the lower of two that were found with the d or f orbitals filled differently, by 11 meV per atom.", "The structure was relaxed as a metal's, since r²SCAN+U+rVV10 leaves it no gap.", "The remaining notes are on the crystal's structure and ground state.", "The crystal's relaxation began in space group P-31m with 9 atoms in the primitive cell, and didn't keep that symmetry.", "The magnetic order is undecided, since the lowest states are too close to rank with confidence.", "The crystal comes out as a metal with its U, which suits insulators: a U favours moments, and an order of charges or orbitals that would open a gap can be missed."]}, "run_times": {"this_property": ["HSE06 single point with band energies, 3 runs (9 atoms, 63 k-points, spin-polarised): from 43 s to 59 s (both of those: bands at 7 k-points) on 16 vCPUs (AMD EPYC), summing to 2.5 min.", "PBEsol+U single point (9 atoms, 12 k-points, spin-polarised): 12 s on 4 vCPUs (Intel Xeon).", "PBEsol+U search for the lowest filling of the orbitals (9 atoms, 12 k-points, spin-polarised, light settings): 1.7 min on 4 vCPUs (Intel Xeon).", "PBEsol+U single point (9 atoms, 12 k-points, spin-polarised): 11 s on 4 vCPUs (Intel Xeon).", "Together these used 47 vCPU-minutes."]}}